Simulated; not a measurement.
{"formula": "Ca6Pt5", "space_group": "Immm", "property": "electric field gradients and quadrupole couplings", "method": {"name": "r²SCAN", "program": "dft", "known_error": "In our tests on 74 crystals, 83 quadrupole couplings of various elements lay typically 10% from the measured ones, and within 25% four times in five, though small ones can be far off."}, "notes": ["Spin–orbit coupling is left out, which can move the gradients at and beside Pt. In our tests it moved some heavy elements' by next to nothing, and Bi's in Bi₂Se₃ by over half."], "caution": "Some of these results are doubtful; see the notes after them.", "values": {"sites": null}, "structure": {"cell": {"a": 4.89, "b": 6.973, "c": 14.688}, "sites": [["Ca", "4g", 0, 0.2483, 0], ["Ca", "8l", 0, 0.2509, 0.3317], ["Pt", "2b", 0, 0.5, 0.5], ["Pt", "4i", 0, 0, 0.1662], ["Pt", "4j", 0.5, 0, 0.3337]], "relaxed_in": "r²SCAN", "starting_structure": "a calculated one from the Alexandria database"}, "ground_state": {"method": "r²SCAN", "program": "dft", "energy_above_hull_meV_per_atom": 38, "magnetic_order": "none"}, "notes_on_the_results": {"notes": ["The gradients are for atoms at rest. Vzz is the tensor's principal value of largest size, in 10²¹ V/m², and η its asymmetry. A site's number counts its element's sites in the structure's order. None is given as a value, since a gradient at Pt didn't settle.", "At Pt1, Vzz = +8.43 along b and η = 0.20. A coarser mesh of k-points changes it by 8%.", "The gradient at Pt2 didn't settle, since its Vzz of about −0.34 changes by 0.21 on a coarser mesh of k-points.", "At Pt3, Vzz = −2.57 along b and η = 0.11. A coarser mesh of k-points changes it by 8%.", "By Löwdin's projections, Pt1's d orbitals hold 9.24 electrons, and dxy + dx²−y² − (dxz + dyz)/2 − dz² is −0.02, with z along the axis of Vzz; Pt3's d orbitals hold 9.24 electrons, and dxy + dx²−y² − (dxz + dyz)/2 − dz² is 0.00, with z along the axis of Vzz. These counts move charge from anions to cations, so they compare only between sites with like neighbours, and to about 0.03 electron. A positive imbalance makes Vzz more positive, but uneven p orbitals, which aren't counted, often outweigh it.", "Vzz at other sites: Ca1 +2.09 (with η = 0.85, so of unsure sign), Ca2 +1.91.", "At another element's site that isn't called unsure, a coarser mesh of k-points may change the gradient by up to a quarter, or by 0.04 × 10²¹ V/m² where it is small."]}, "run_times": {"this_property": ["r²SCAN single point with electric field gradients (11 atoms, 960 k-points, 800 eV cutoff): 41 s on 16 vCPUs (AMD EPYC).", "r²SCAN single point with electric field gradients (11 atoms, 360 k-points, 800 eV cutoff): 60 s on 4 vCPUs (AMD EPYC).", "r²SCAN single point (11 atoms, 360 k-points): 37 s on 4 vCPUs (AMD EPYC).", "Together these used 17 vCPU-minutes."]}}